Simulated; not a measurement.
{"step": "CH3CHCH* → CH3CCH* + H*", "face": "TiN(100)", "about": "Part of a network of reactions for the thermal atomic layer deposition of TiN on itself. The slab was cut from the crystal at rev-vdW-DF2's lattice (a = 4.230 Å), and is 6.4 Å thick, with its lowest 50% of atoms held and N and Ti outermost. In rev-vdW-DF2 it had the lowest surface energy of 6 endings with the film's own formula, of 6 low-index faces that aren't polar, each in its smallest cell. In rev-vdW-DF2's tests of this slab with Cl, CO and an adatom, a finer k-mesh than the energies' moved an energy of adsorption by up to 0.03 eV (1.4%), a wider cell (where the site was the same) by 0.010 eV (0.5%), and more held layers by 0.12 eV (6.2%), where the percentages are of those energies' mean size. Its low work function can bring the program's warning of density in the vacuum, but 7.5 Å more vacuum moved the energies of NH₃, NH₂ and Br by under 0.001 eV (0.1% of their binding). Vibrations are taken on a rigid slab, so by the reduced mass the stretch of a bond to one of its N, other than H's, can be a quarter or more too low.", "method": "Plane-wave PAW DFT in our DFT code. rev-vdW-DF2 made the structures and vibrations, from starts that learned potentials proposed, and r²SCAN+rVV10, optB88-vdW and RPBE are single points on those structures. optB88-vdW is close kin to rev-vdW-DF2, so their agreement shows little, and RPBE has no dispersion, so it binds large fragments too weakly. A star marks what is adsorbed. Each fragment is alone in its cell on a clean face, where a film that grows is crowded and rough. Energies are electronic, with no zero-point energy unless they say so. The slab is Ti48N48, with its lowest 48 atoms held, in a cell of 1.07 nm² by 25 Å, with a dipole correction. Its k-mesh is 2×2 shifted for structures and 3×3 for energies, which are extrapolated from a Gaussian smearing of 0.2 eV. Each energy had a search for lower electronic states. rev-vdW-DF2's also tested for a magnet, and the other methods have spin only where it found one. Wavenumbers are with the slab held still, so by the reduced mass the stretch of a bond to one of its atoms is too low, by up to about half where that atom is much the lighter. Reactants and products are each at their lowest found, and apart, from runs that aren't among those timed here. Atoms count as bonded within 1.22 times the sum of their covalent radii plus 0.1 Å, and hollows of different stacking aren't told apart.", "search": "The learned potential PET-MAD began 18 scans and 40 guesses with the bonds half made, and refined the lowest, which it also tried at 24 other places. Another learned potential climbed from 32 copies of the lowest tops. DFT tried 3 of the lowest paths, and a lower one may exist. Moves between sites and conformers are taken to be faster than the step. One calculator jumped between all these structures, which is the likely cause of any warning on its trajectory's energy.", "known_errors": ["Against 15 barriers of small molecules on Ru, Rh, Ir and NiAl, derived from measurements (three are those of functionals that match molecular beams, one of them RPBE), the mean absolute error was 0.41 eV (46% of the mean size) in rev-vdW-DF2, 0.50 (55%) in r²SCAN+rVV10, 0.35 (39%) in optB88-vdW and 0.16 (18%) in RPBE. On average rev-vdW-DF2 put the 7 from the gas 0.56 eV (77%) too low, the 5 splittings on the surface 0.29 eV (31%) too low and the 3 recombinations 0.28 eV (22%) too high. In rev-vdW-DF2, 29 differences between them of over 0.2 eV (0.87 on average) were 58% off, and 86% had the right sign. So rev-vdW-DF2 missed our pass mark (0.2 eV and 25%, with differences under 50% off and 85% right in sign). RPBE met it. Trends between faces are barely tested. No measured case had a halogen, a precursor or a large ligand, or was on Mo or a silicide.", "A random 162 steps were searched again on PET-MAD alone, about three times as hard and from another seed. In rev-vdW-DF2 its top was over 0.1 eV lower (about 14% of a typical barrier) in 24, and that much higher in 11. Only 10 of the lower ones were converged saddles that lead to the products, and those were at most 0.5 eV lower.", "As a test of the program alone, VASP made r²SCAN+rVV10 single points on the same structures for 1099 steps of smaller fragments without spin. Its barriers differed from our DFT code's by a mean 0.004 eV (0.6% of their mean size), and by at most 0.03."], "outcome": "The top is a saddle that was converged on DFT's forces, with a negative curvature along its mode. DFT relaxations from its two sides gave the structures before and after it. Those could stop at 0.05 eV/Å, so either may be a shelf and no true minimum.", "top_above_the_reactants_eV": {"rev-vdW-DF2": 1.62, "r²SCAN+rVV10": 1.68, "optB88-vdW": 1.71, "RPBE": 1.72, "range": "0.10 eV, 6% of their mean size (0.09 eV without RPBE)"}, "reaction_energy_eV": {"rev-vdW-DF2": 1.32, "r²SCAN+rVV10": 1.36, "optB88-vdW": 1.38, "RPBE": 1.54, "range": "0.22 eV, 16% of their mean size (0.06 eV without RPBE)", "signs": "agree"}, "rates": {"about": "By transition-state theory, at kT/h over the highest in free energy of the top and the two sides, with no tunnelling, diffusion or count of equivalent paths. Where two fragments meet, a constant is per site, and is to be multiplied by both coverages. The adsorbate's atoms vibrate harmonically on a rigid slab, with imaginary modes and those under 50 cm⁻¹ raised to that, which understates the entropy of what is loosely bound.", "°C": [200, 300, 400], "forward": {"rev-vdW-DF2_zero_point_change_to_the_top_eV": -0.15, "rev-vdW-DF2_prefactor_over_the_top_at_300_°C_per_s": "2.2e+12", "log10_rate_constant_per_s": {"rev-vdW-DF2": [-3.3, -0.5, 1.4], "r²SCAN+rVV10": [-3.9, -1.1, 1.0], "optB88-vdW": [-4.3, -1.3, 0.7], "RPBE": [-4.4, -1.4, 0.6], "range": [1.1, 0.9, 0.8], "range_without_RPBE": [1.0, 0.8, 0.7]}}, "backward": {"rev-vdW-DF2_zero_point_change_to_the_top_eV": -0.03, "rev-vdW-DF2_prefactor_over_the_top_at_300_°C_per_s": "7.0e+12", "log10_rate_constant_per_s": {"rev-vdW-DF2": [9.9, 10.5, 10.9], "r²SCAN+rVV10": [9.7, 10.3, 10.7], "optB88-vdW": [9.6, 10.2, 10.6], "RPBE": [11.2, 11.5, 11.7], "range": [1.6, 1.3, 1.1], "range_without_RPBE": [0.3, 0.3, 0.3]}}}, "in_rev-vdW-DF2": {"apart": {"CH3CHCH*": "C to 1 Ti", "CH3CCH*": "C to 1 N and 2 Ti; C to 1 Ti", "H*": "H to 1 Ti"}, "along_the_path": {"before": {"eV_against_the_top_on_the_structures_mesh": -1.6, "parting_C3–H4_Å": 1.11, "bonded": "C to 1 Ti"}, "top": {"eV_against_the_top_on_the_structures_mesh": 0.0, "parting_C3–H4_Å": 1.53, "bonded": "C to 1 Ti (×2); H to 1 N and 1 Ti"}, "after": {"eV_against_the_top_on_the_structures_mesh": -0.09, "parting_C3–H4_Å": 1.94, "bonded": "C to 1 Ti (×2); H to 1 N"}}, "at_the_top": {"bonds_to_the_slab_Å": {"C1–Ti(s)": [2.21], "C3–Ti(s)": [2.34], "H4–N(s)": [1.19], "H4–Ti(s)": [2.0]}, "own_bonds_Å": {"C1–H2": 1.11, "C1–C3": 1.35, "C3–C5": 1.51, "C5–H6": 1.1, "C5–H7": 1.1, "C5–H8": 1.1}, "bader_charge_e": -0.56, "bader_charges_e": {"C1": -0.43, "H2": -0.02, "C3": -0.44, "H4": 0.34, "C5": 0.02, "H6": -0.01, "H7": -0.01, "H8": -0.01}, "work_function_eV": {"clean": 3.17, "with_it": 3.63}, "d_band_centre_of_the_bonded_atoms_when_clean_eV": 0.79, "largest_move_of_a_slab_atom_Å": 0.23, "wavenumbers_cm-1": "768i 89 119 148 211 228 337 439 537 747 919 975 998 1066 1090 1335 1336 1414 1418 1477 2873 2889 2944 2951", "structure_Å": "C1 0.00 0.00 2.11; H2 0.47 0.33 3.06; C3 -0.91 -1.00 2.13; H4 -1.64 -0.23 1.02; C5 -1.43 -1.72 3.35; H6 -1.23 -2.80 3.29; H7 -2.53 -1.62 3.44; H8 -0.98 -1.34 4.28; Ti(s) 0.46 0.68 0.06; Ti(s) -1.26 -1.91 0.01; N(s) -1.75 0.27 -0.05"}}, "run_times": ["a search for a fragment's poses with the learned potential PET-MAD (104 atoms): 682 s on 16 vCPUs (Intel Xeon).", "a search for a step's saddles with the learned potential PET-MAD (104 atoms): 1,533 s on 16 vCPUs (Intel Xeon).", "rev-vdW-DF2 search for a saddle and its ends in our DFT code, with the learned potential PET-MAD choosing the steps, 2 runs (104 atoms): 144 to 1,478 s each on 16 vCPUs (AMD EPYC, Intel Xeon).", "rev-vdW-DF2 relaxation of a slab in our DFT code (96 atoms): 72 s on 16 vCPUs (Intel Xeon).", "rev-vdW-DF2 single point on a slab in our DFT code, with a search for lower electronic states, 3 runs (96 to 104 atoms): 53 to 339 s each on 16 vCPUs (AMD EPYC, Intel Xeon).", "r²SCAN+rVV10 single point on a slab in our DFT code, with a search for lower electronic states, 2 runs (96 to 104 atoms): 141 to 181 s each on 16 vCPUs (AMD EPYC).", "optB88-vdW single point on a slab in our DFT code, with a search for lower electronic states, 2 runs (96 to 104 atoms): 53 to 311 s each on 16 vCPUs (AMD EPYC, Intel Xeon).", "RPBE single point on a slab in our DFT code, with a search for lower electronic states, 2 runs (96 to 104 atoms): 125 to 211 s each on 16 vCPUs (Intel Xeon).", "searches for saddles and their ends with a learned potential, and not DFT (104 atoms): 18 s on one shared H100.", "rev-vdW-DF2 force constants of an adsorbate by finite differences in our DFT code, 2 runs (104 atoms): 377 to 1,150 s each on 16 vCPUs (AMD EPYC, Intel Xeon)."]}